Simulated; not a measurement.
{"material": "a (110) superlattice of perovskite BaTiO₃ and BaSnO₃, with 1 and 1 planes of cations in turn, stress-free", "wanted": "its permittivity, soft modes and gap, as a capacitor's dielectric", "series": ["a (110) superlattice of perovskite BaTiO₃ and another oxide, with 1 and 1 planes of cations in turn, stress-free: that oxide changes", "a (hkl) superlattice of perovskite BaTiO₃ and BaSnO₃, with 1 and 1 planes of cations in turn, stress-free: the layers' plane changes", "a (110) superlattice of perovskite BaTiO₃ and BaSnO₃, stress-free: the number of planes of each changes"], "method": "Plane-wave PAW DFT in VASP 6.6.1 (a patched build, r10), at 0 K and without spin, in a neutral periodic cell, Ba₈Ti₄Sn₄O₂₄. It has a cutoff of 600 eV, mostly the GW potentials, a correction for Pulay stress, and 8 k-points, moved a quarter of a step off Γ. The learned potential PET-MAD searched for distortions from 34 shaken starts, and PBEsol relaxed its lowest 2 minima and went on from the lowest. Each functional relaxed the atoms and the lattice itself, and went on downhill wherever a vibration at Γ was unstable, alone or with a strain, whose stiffness was taken from the learned potential. So only distortions with this cell's period were tried. Force constants are by central differences: along all 117 directions in PBEsol, and along the soft and polar ones (12 in r²SCAN+rVV10 and 12 in the LDA) in the others, with PBEsol's between the rest. Optical permittivities and Born charges are by perturbation theory, which VASP doesn't have for meta-GGAs. So each permittivity that is labelled r²SCAN+rVV10 has that functional's structure and forces, but PBEsol's optical part and Born charges on that structure. For fields of 1 MV/cm, the atoms are relaxed at fixed strain under the field's forces on their zero-field Born charges, with the symmetry that the field leaves. Gaps are on a finer mesh through Γ. A hybrid's is for the r²SCAN+rVV10 structure, as PBEsol's gap there plus the hybrid's change from it on a coarse mesh. The dielectric-dependent hybrid is PBE0 with its share of exact exchange set to 1 over PBEsol's mean optical permittivity there.", "definitions": "Permittivities are relative and at fixed strain, for one domain with classical ions at 0 K, and have no part from moving walls, hopping defects or carriers. a, b and c are the conventional axes of the ideal perovskite structure, as this cell deforms them. Where it shears them, values along a, b and c are along the three perpendicular directions that lie nearest to them. A mean is a third of the trace. A numerical range is for every force constant being 0.1 eV/Å² stiffer or softer, and a permittivity is given as over a value where a direction that carries a dipole is too flat to resolve. The permittivity between two fields is the change in electric displacement over the change in field, each applied to the relaxed cell. An axis's soft mode is the lowest transverse vibration that gives at least a tenth of the ions' permittivity along it, or else the one that gives most. Where several give about a tenth, a slight change in the forces can change which that is. A negative frequency is an imaginary one. A polar distortion is one that allows a polarisation which the ions on their ideal sites wouldn't, and may be only a dopant's off-centring. Shifts are from the nearest ideal sites, less the anions' mean shift. Their polarisation has no part from the electrons, and includes that of the atoms that move around a dopant or vacancy, which isn't ferroelectricity. Space groups hold within 0.012 Å, and coordinations are Hoppe's effective ones. A cell's framework is the bonds of the cations on Ti's sites, up to 1.3 times each one's mean length. The cell counts as its phase while it keeps most of the ideal framework's bonds, gains few others, and keeps roughly its shape, so it may be tilted, distorted, or rebuilt around a dopant.", "known_errors": ["Against measurements, where the first method is judged by marks that were set beforehand. In these checks alone, a cell with any polar distortion counts as having a 1/ε of 0, since none of the measured crystals is ferroelectric.", "1/ε of titanates and KTaO₃ at room temperature, in r²SCAN+rVV10, PBEsol and the LDA: 5 values are off by a mean 46%, 61% and 32%, or with signs −43%, −61% and −12% (mark 20%). That misses. Scored again afterwards, with each polar cell's own permittivity: 5 values are off by a mean 36%, 42% and 32%, or with signs −33%, −41% and −12%.", "1/ε of rutile, titanates and BaZrO₃ under 50 K, in r²SCAN+rVV10, PBEsol and the LDA: 6 values are off by a mean 32%, 49% and 31%, or with signs −27%, −49% and −2.7% (mark 20%). That misses.", "1/ε between undoped oxides or their axes, in r²SCAN+rVV10, PBEsol and the LDA: 20 changes are off by 23%, 24% and 26% of their mean size (mark 50%); the sign is right in 20, 20 and 20 of 20 (mark 80%). That passes. Scored again afterwards, with each polar cell's own permittivity: 20 changes are off by 24%, 26% and 26% of their mean size; the sign is right in 20, 19 and 20 of 20.", "Whether a crystal, alloy or strained film is ferroelectric when cold, in r²SCAN+rVV10, PBEsol and the LDA: it's right in 17, 15 and 17 of 19 (mark 80%). That passes.", "SrTiO₃'s permittivity between ±1 MV/cm at room temperature, from a fit that is probably extrapolated, and which of two directions in rutile a field lowers more, in r²SCAN+rVV10, PBEsol and the LDA: 1 value is off by 39%, 54% and 17%, or with signs 39%, 54% and 17% (mark 30%); the sign is right in 1, 1 and 1 of 1 (mark 100%). That misses.", "Undoped oxides' soft modes at room temperature, in r²SCAN+rVV10, PBEsol and the LDA: 11 values are off by a mean 17%, 27% and 15%, or with signs −14%, −27% and −9% (mark 15%). That misses.", "Undoped oxides' lattice constants at room temperature, in r²SCAN+rVV10, PBEsol and the LDA: 12 values are off by a mean 0.2%, 0.3% and 1.2%, or with signs −0.2%, −0.3% and −1.2% (mark 0.5%). That passes.", "Undoped oxides' optical permittivity, which for the first method is PBEsol's on its structure, in r²SCAN+rVV10, PBEsol and the LDA: 7 values are off by a mean 15%, 16% and 15%, or with signs 15%, 16% and 15% (mark 10%). That misses.", "Undoped oxides' gaps, mostly optical ones, in HSE06, the dielectric-dependent hybrid, r²SCAN+rVV10, PBEsol and the LDA: 18 values are off by a mean 8%, 6%, 29%, 42% and 40%, or with signs −2.6%, 3.0%, −29%, −42% and −40% (mark 10%); 11 changes are off by 38%, 20%, 38%, 48% and 43% of their mean size (mark 50%); the sign is right in 10, 11, 10, 9 and 10 of 11 (mark 80%). That passes.", "No superlattice has a check against measurements.", "A ferroelectric cell's permittivity is that of one frozen domain. So a dopant or strain that makes it more polar can lower it here, and yet raise it at room temperature, by bringing the Curie point nearer. No such permittivity has a check against measurements.", "A finer k-mesh moved a soft mode's force constant by up to 0.1 eV/Å² in rutile, anatase and SrTiO₃, which is about 3% of a permittivity of 100, and 30% of one of 1,000. Equivalent axes can differ by as much. Four cases were repeated whole on finer meshes, which moved their gaps by under 1%.", "In the first 63 repeats in Quantum ESPRESSO, with other potentials, PBEsol's 1/ε differed by a median 3%. Soft crystals differed more: KTaO₃'s permittivity was about 330 here and 2,500 there, and BaO's 109 and 75.", "The learned potential slightly favours polar forms. Of the first 135 cells that were searched again from another seed, two ended lower, by 1 and 4 meV per formula unit. "], "static_permittivity_normal_to_the_layers": {"r²SCAN+rVV10": 29.0, "PBEsol": 32.6, "LDA": 29.9}, "static_permittivity_along_a_b_c": {"r²SCAN+rVV10": [29.0, 29.0, 19.3], "PBEsol": [32.6, 32.6, 21.8], "LDA": [29.9, 29.9, 22.3]}, "mean_static_permittivity": {"r²SCAN+rVV10": 25.8, "PBEsol": 29.0, "LDA": 27.3}, "optical_permittivity_along_a_b_c": {"PBEsol on the r²SCAN+rVV10 structure": [5.24, 5.24, 4.99], "PBEsol": [5.23, 5.23, 4.99], "LDA": [5.2, 5.2, 5.02]}, "normal to the layers": {"static_permittivity's_numerical_range": {"r²SCAN+rVV10": [28.6, 29.6], "PBEsol": [31.9, 33.3], "LDA": [29.3, 30.4]}, "permittivity_between_fields_of_±1_MV_per_cm": {"r²SCAN+rVV10": 29.0, "PBEsol": 32.5, "LDA": 29.8}, "polarisation_gained_in_each_field_uC_per_cm2": {"r²SCAN+rVV10": [2.48, 2.48], "PBEsol": [2.79, 2.79], "LDA": [2.55, 2.55]}, "energy_stored_in_each_field_J_per_cm3": {"r²SCAN+rVV10": [1.24, 1.24], "PBEsol": [1.39, 1.39], "LDA": [1.28, 1.28]}}, "soft_mode_along_a_b_c_per_cm": {"r²SCAN+rVV10": [103, 103, 146], "PBEsol": [97, 97, 133], "LDA": [102, 102, 141]}, "its_share_of_the_ions'_permittivity": {"r²SCAN+rVV10": [0.19, 0.19, 0.28], "PBEsol": [0.2, 0.2, 0.34], "LDA": [0.19, 0.19, 0.3]}, "the_cell's_lowest_and_highest_optical_vibration_per_cm": {"PBEsol": [88, 769]}, "gap_eV": {"r²SCAN+rVV10": 3.13, "PBEsol": 2.58, "LDA": 2.81, "HSE06": 4.19, "dielectric-dependent hybrid": 4.41}, "dielectric-dependent_hybrid's_share_of_exact_exchange": 0.194, "space_group": {"r²SCAN+rVV10": "P4mm, with a polar distortion", "PBEsol": "P4mm, with a polar distortion", "LDA": "P4mm, with a polar distortion"}, "a_b_c_A": {"r²SCAN+rVV10": [4.038, 4.038, 4.121], "PBEsol": [4.03, 4.03, 4.119], "LDA": [3.998, 3.998, 4.068]}, "angles_deg": {"r²SCAN+rVV10": [90.0, 90.0, 90.0], "PBEsol": [90.0, 90.0, 90.0], "LDA": [90.0, 90.0, 90.0]}, "volume_per_formula_unit_A3": {"r²SCAN+rVV10": 67.18, "PBEsol": 66.89, "LDA": 65.01}, "mean_polar_shift_of_Ti_along_a_b_c_A": {"r²SCAN+rVV10": [0.0, 0.0, -0.179], "PBEsol": [0.0, 0.0, -0.184], "LDA": [0.0, 0.0, -0.162]}, "polarisation_of_the_ions'_shifts_by_formal_charges_uC_per_cm2": {"r²SCAN+rVV10": 13.0, "PBEsol": 13.7, "LDA": 12.2}, "mean_angle_at_the_anions_that_join_octahedra_deg": {"r²SCAN+rVV10": 176.3, "PBEsol": 176.1, "LDA": 176.6}, "what_explains_them_in_r²SCAN+rVV10": {"by_element": {"Ba": {"mean_bond_A": 2.873, "shortest_bond_A": 2.848, "coordination": 11.9, "largest_shift_A": 0.06, "mean_PBEsol_born_charge_along_a_b_c_e": [2.78, 2.78, 2.83]}, "Sn": {"mean_bond_A": 2.067, "shortest_bond_A": 2.055, "coordination": 6.0, "largest_shift_A": 0.03, "mean_PBEsol_born_charge_along_a_b_c_e": [5.06, 5.06, 4.53]}, "Ti": {"mean_bond_A": 1.942, "shortest_bond_A": 1.816, "coordination": 5.2, "largest_shift_A": 0.18, "mean_PBEsol_born_charge_along_a_b_c_e": [5.86, 5.86, 5.23]}, "O": {"largest_shift_A": 0.07, "mean_PBEsol_born_charge_along_a_b_c_e": [-2.75, -2.75, -2.57]}}, "framework's_bonds": {"ideal": 48, "lost": 0, "new": 0}, "valence_edge": {"over_the_mean_potential_at_the_oxygen_cores_eV": 122.08, "elements'_shares": {"O": 0.99}}, "conduction_edge": {"over_the_mean_potential_at_the_oxygen_cores_eV": 125.21, "elements'_shares": {"Ti": 0.45, "Sn": 0.32, "O": 0.23}}}, "changes": {"from": "perovskite BaTiO₃, stress-free", "1000 over the mean static permittivity": {"r²SCAN+rVV10": 18.3, "PBEsol": 16.6, "LDA": 25.4, "methods_agree_on_the_sign": "yes"}, "the gap, in eV": {"r²SCAN+rVV10": 0.38, "PBEsol": 0.26, "LDA": 0.68, "HSE06": 0.32, "dielectric-dependent hybrid": 0.53, "methods_agree_on_the_sign": "yes"}}, "r²SCAN+rVV10_structure": {"cell_A": [[8.075, 0.0, 0.0], [0.0, 8.075, 0.0], [0.0, 0.0, 8.242]], "fractional_positions": {"Ba": "0.0000 0.0000 0.9965; 0.0000 0.0000 0.4965; 0.0000 0.5000 0.9965; 0.0000 0.5000 0.4965; 0.5000 0.0000 0.9965; 0.5000 0.0000 0.4965; 0.5000 0.5000 0.9965; 0.5000 0.5000 0.4965", "Sn": "0.2500 0.2500 0.2503; 0.2500 0.2500 0.7503; 0.7500 0.7500 0.2503; 0.7500 0.7500 0.7503", "Ti": "0.2500 0.7500 0.2323; 0.2500 0.7500 0.7323; 0.7500 0.2500 0.2323; 0.7500 0.2500 0.7323", "O": "0.2500 0.2500 0.0010; 0.9936 0.2500 0.2529; 0.2500 0.9936 0.2529; 0.2500 0.2500 0.5010; 0.9936 0.2500 0.7529; 0.2500 0.9936 0.7529; 0.2500 0.7500 0.0120; 0.0064 0.7500 0.2529; 0.2500 0.5064 0.2529; 0.2500 0.7500 0.5120; 0.0064 0.7500 0.7529; 0.2500 0.5064 0.7529; 0.7500 0.2500 0.0120; 0.5064 0.2500 0.2529; 0.7500 0.0064 0.2529; 0.7500 0.2500 0.5120; 0.5064 0.2500 0.7529; 0.7500 0.0064 0.7529; 0.7500 0.7500 0.0010; 0.4936 0.7500 0.2529; 0.7500 0.4936 0.2529; 0.7500 0.7500 0.5010; 0.4936 0.7500 0.7529; 0.7500 0.4936 0.7529"}}, "run_times": ["a search with the learned potential PET-MAD, 3 runs (20 to 40 atoms): 73 to 93 s each on 16 vCPUs (AMD EPYC, Intel Xeon).", "PBEsol relaxation in VASP, 3 runs (40 atoms): 189 to 444 s each on 32 vCPUs (AMD EPYC, Intel Xeon).", "PBEsol forces on displaced atoms in VASP (40 atoms): 2,242 s on 32 vCPUs (AMD EPYC).", "r²SCAN+rVV10 relaxation in VASP (40 atoms): 1,624 s on 32 vCPUs (AMD EPYC).", "PBEsol permittivity and Born charges by perturbation theory in VASP, 2 runs (40 atoms): 2,445 to 2,643 s each on 32 vCPUs (AMD EPYC).", "r²SCAN+rVV10 forces on displaced atoms in VASP, 2 runs (40 atoms): 995 to 1,126 s each on 32 vCPUs (AMD EPYC, Intel Xeon).", "r²SCAN+rVV10 relaxation under constant forces in VASP (40 atoms): 1,138 s on 32 vCPUs (AMD EPYC).", "r²SCAN+rVV10 levels on a fine mesh in VASP (40 atoms): 970 s on 32 vCPUs (AMD EPYC).", "PBEsol relaxation under constant forces in VASP (40 atoms): 241 s on 32 vCPUs (AMD EPYC).", "PBEsol levels on a fine mesh in VASP, 2 runs (40 atoms): 796 to 799 s each on 32 vCPUs (AMD EPYC).", "LDA relaxation in VASP (40 atoms): 427 s on 32 vCPUs (AMD EPYC).", "LDA forces on displaced atoms in VASP (40 atoms): 955 s on 32 vCPUs (AMD EPYC).", "LDA permittivity and Born charges by perturbation theory in VASP (40 atoms): 2,329 s on 32 vCPUs (Intel Xeon).", "LDA relaxation under constant forces in VASP (40 atoms): 388 s on 32 vCPUs (AMD EPYC).", "LDA levels on a fine mesh in VASP (40 atoms): 797 s on 32 vCPUs (AMD EPYC).", "HSE06 single point in VASP, 3 runs (20 to 40 atoms): 410 to 1,704 s each on 32 vCPUs (AMD EPYC).", "dielectric-dependent hybrid single point in VASP (40 atoms): 1,147 s on 32 vCPUs (AMD EPYC).", "PBEsol relaxation in VASP, 7 runs (20 atoms): 140 to 409 s each on 16 vCPUs (AMD EPYC, Intel Xeon).", "PBEsol forces on displaced atoms in VASP, 4 runs (20 atoms): 578 to 845 s each on 16 vCPUs (AMD EPYC).", "r²SCAN+rVV10 relaxation in VASP, 2 runs (20 atoms): 628 to 1,662 s each on 16 vCPUs (AMD EPYC).", "PBEsol permittivity and Born charges by perturbation theory in VASP, 2 runs (20 atoms): 1,086 to 1,120 s each on 16 vCPUs (AMD EPYC, Intel Xeon).", "r²SCAN+rVV10 forces on displaced atoms in VASP, 4 runs (20 atoms): 716 to 1,218 s each on 16 vCPUs (AMD EPYC).", "LDA relaxation in VASP, 2 runs (20 atoms): 174 to 349 s each on 16 vCPUs (AMD EPYC, Intel Xeon).", "LDA forces on displaced atoms in VASP, 2 runs (20 atoms): 438 to 547 s each on 16 vCPUs (AMD EPYC).", "PBEsol levels on a fine mesh in VASP, 2 runs (20 atoms): 127 to 291 s each on 16 vCPUs (AMD EPYC, Intel Xeon)."]}